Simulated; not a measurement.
{"formula": "SrP", "space_group": "P-62m", "property": "vacancy", "of": {"defect": "P vacancy", "site": ["P", "2e", 0, 0, 0.3133], "charge": 0}, "method": {"name": "r²SCAN+rVV10 supercell, relaxed in a fixed cell", "program": "dft", "known_error": "In 25 pure metals the vacancy's energy was 0.3 eV from the measured one on average and up to 1.1 eV off, and five vacancies other than O's in compounds with a gap were 0.2 to 1.1 eV too low; no alloy or metallic compound was checked, and of magnetic compounds only two oxides, whose O vacancies were 0.3 and 0.9 eV too high."}, "notes": ["It is in a supercell of 72 atoms that repeats every 12.1 Å.", "In the compound the chemical potential of P is at most its element's, and wherever it is lower, the vacancy costs less by as much.", "This functional tends to spread electrons that may really be localised, with a distortion and a deep level, and no starting structure was made to localise a single one.", "Only the neutral defect was calculated, though in a crystal with a gap a charged one may cost less.", "An element's sites are numbered in the order in which the structure lists them."], "caution": "The crystal's structure or ground state is in some doubt; see the notes after the results.", "values": {"formation_energy_with_its_atom_put_in_its_element_eV": 2.47, "the_same_with_no_atom_moved_eV": 2.7, "element_as": "black P (space group Cmce; measured enthalpies usually start from red P or else from white P, which lies higher)", "change_of_net_moment_muB": null}, "structure": {"cell": {"a": 8.045, "c": 6.025}, "sites": [["Sr", "3f", 0.3049, 0, 0], ["Sr", "3g", 0.6399, 0, 0.5], ["P", "2e", 0, 0, 0.3133], ["P", "4h", "1/3", "2/3", 0.1919]], "relaxed_in": "r²SCAN+rVV10", "starting_structure": "a measured one from the Crystallography Open Database"}, "ground_state": {"method": "r²SCAN+rVV10", "program": "dft", "energy_above_hull_meV_per_atom": 0, "magnetic_order": "none"}, "notes_on_the_results": {"notes": ["Of the sites that DFT relaxed, the cheapest is P1.", "Relaxing moves the nearest atom, P, by 0.40 Å inwards.", "It has a moment of 0.67 μB. This cell's electrons don't divide between the spins in whole numbers, as a lone defect's would, so its moment is unsure. The crystal's gap in r²SCAN+rVV10 is 0.73 eV, and the vacancy leaves 1.0 electrons in the conduction band or near it. Electrons or holes crowd the band of so small a cell, and an estimate of that, 0.04 eV, has been taken off the energy. Even so, the vacancy's energy can lie 0.5 eV from a lone one's.", "A learned potential (PET-OMat) gave DFT its first guesses, and found no other low minimum by pushing the atoms around this vacancy. From the undistorted crystal, DFT reached the same energy. Also relaxed: P2, 0.04 eV higher (its largest move is P's 0.64 Å and its highest filled level lies about 0.4 eV above the valence band).", "The remaining notes are on the crystal's structure and ground state.", "At its size, the gap in r²SCAN+rVV10 is typically 20 to 40% too narrow, by our tests, and can be under half the real one."]}, "run_times": {"this_property": ["The learned potential PET-OMat, relaxations of a supercell with a vacancy (71 atoms, 2 defect positions): 28 s on 16 vCPUs (Intel Xeon).", "r²SCAN+rVV10 relaxation in a fixed cell, 7 runs (2×2×2 k-mesh): from 24 s (71 atoms, 7 steps) to 76 s (71 atoms, spin-polarised, 5 steps) on 16 vCPUs, summing to 5.5 min.", "r²SCAN+rVV10 single point, 12 runs (71 atoms): from 21 s (2×2×2 k-mesh) to 2.3 min (3×3×3 k-mesh, spin-polarised) on 16 vCPUs, summing to 10 min.", "r²SCAN+rVV10 single point, 2 runs (12 atoms): 6 s (48 k-points) and 10 s (162 k-points) on 4 vCPUs (AMD EPYC).", "Together these used 4.4 vCPU-hours.", "Its runs, timed or not, include those on the perfect crystal, but not any shared ones behind its element's energy."]}}